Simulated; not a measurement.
{"formula": "U2IrC2", "space_group": "I4/mmm", "property": "electric field gradients and quadrupole couplings", "method": {"name": "r²SCAN", "program": "dft", "known_error": "These runs use the DFT code's usual PAW data, as the ground state did."}, "notes": ["The gradients are for atoms at rest. Vzz is the tensor's principal value of largest size. A coupling is the size of eQVzz/h, for the isotope's tabulated quadrupole moment Q (Stone, IAEA, INDC(NDS)-0833, 2021).", "Spin–orbit coupling is left out, which can move the gradients at and beside U and Ir. In our tests it moved some heavy elements' by next to nothing, and Bi's in Bi₂Se₃ by over half.", "The gradients are those of the magnetic state, whose order, uneven filling of the orbitals or slight distortion can give a site a gradient or an asymmetry that the structure's symmetry forbids. Where it makes a site's atoms differ, the largest is given. An NQR line leaves out the hyperfine field of that order, which would split it.", "The remaining notes are on the crystal's structure and ground state.", "A partly filled 5f shell has several states in r²SCAN, and a calculation can end in one that is up to 0.1 eV per atom above the lowest, with another gap and another ranking of the magnetic orders. In our tests, r²SCAN's volumes for metals with moments on uranium ran from 4% too small to 7% too large. In our tests against measurement, r²SCAN bound uranium's carbides too weakly, by 0.05 to 0.3 eV per atom, and most where they have least carbon.", "DFT can miss strong correlation in the 5f bands of uranium, so the real states at the Fermi level may be quite different.", "r²SCAN can give a metal moments that are too large, or that the real one lacks, and can choose the wrong order."], "caution": "Some of these results are doubtful; see the notes after them.", "structure": {"cell": {"a": 3.494, "c": 12.516}, "sites": [["U", "4e", 0, 0, 0.3542], ["Ir", "2a", 0, 0, 0], ["C", "4e", 0, 0, 0.1697]], "relaxed_in": "r²SCAN", "starting_structure": "a measured one from the Crystallography Open Database"}, "values": {"sites": {"U": {"Vzz_1e21_V_per_m2": null}, "Ir": {"Vzz_1e21_V_per_m2": -55.1, "asymmetry": 0.0, "Vzz_axis": "along c (towards a neighbouring C)", "isotope": "191Ir", "quadrupole_coupling_size_MHz": 1087, "highest_NQR_line_MHz": 543}, "C": {"Vzz_1e21_V_per_m2": 0.19, "asymmetry": 0.0}}}, "ground_state": {"method": "r²SCAN", "program": "dft", "energy_above_hull_meV_per_atom": 0, "magnetic_order": "ferromagnetic"}, "notes_on_the_results": {"notes": ["In 10²¹ V/m², Vzz comes out as +18.0 (asymmetry 0.00) at U. That isn't given as a value, since the f shell may be partly filled, and this calculation can't be relied on for which of its orbitals are filled.", "By Löwdin's projections in the DFT code, Ir's d orbitals hold 7.75 electrons, and dxy + dx²−y² − (dxz + dyz)/2 − dz² is +0.30, with z along the axis of Vzz. These counts move charge from anions to cations, so they compare only between sites with like neighbours, and to about 0.03 electron. A positive imbalance makes Vzz more positive, but uneven p orbitals, which aren't counted, often outweigh it.", "The gradient at Ir is less sure than the known error says.", "At C, a coarser mesh of k-points may change the gradient by up to a quarter, or by 0.04 × 10²¹ V/m² where it is small.", "The remaining notes are on the crystal's structure and ground state.", "The ground state's moments on uranium are the spins alone, without the orbital moments that spin–orbit coupling brings. The real moments on uranium, and their order, may be quite different, and in many such metals they vanish.", "Spin–orbit coupling takes the ground state's density of states at the Fermi level from 0.67 to 0.87 per eV per atom. So large a change may come from a sharp peak, and is then unreliable."]}, "run_times": {"this_property": ["r²SCAN single point with electric field gradients (5 atoms, 6,561 k-points, spin-polarised): 88 s on 4 vCPUs (Intel Xeon).", "r²SCAN single point with electric field gradients on a coarser k-mesh as a check (5 atoms, 2,700 k-points, spin-polarised): 58 s on 4 vCPUs (Intel Xeon).", "r²SCAN single point (5 atoms, 1,176 k-points, spin-polarised): 39 s on 4 vCPUs (AMD EPYC).", "Together these used 12 vCPU-minutes."]}}